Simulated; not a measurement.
{"series": "Loss of F from MF6 as a radical, in the gas", "what_changes": "the central atom, M", "about": "These values are gathered from the members' own records, and the series may have further members that aren't given here. A pair of members is compared in the methods that have both. The methods disagree on it if two put it in opposite orders, each by more than any stated margin, and it's otherwise too close to tell if one is within that margin. Signs are counted likewise. A percentage is null where the mean size is within the margin. Agreement between methods doesn't show that they're right.", "quantities": [{"quantity": "the reaction's enthalpy at 298 K, in kJ/mol", "methods_and_checks": [{"for": ["MoF6", "WF6", "ReF6", "RuF6", "IrF6", "PtF6"], "about": "Single points, in Gaussian bases, on PBE0-D3(BJ) structures, with shared vibrational and spin–orbit terms. CCSD(T) is in a triple-zeta basis, with MP2's correction to quadruple zeta. A member may never have been made. The check that follows covers only the members that are marked as within it. On 30 measured transition metals' bond enthalpies (nearly all to F, Cl or methyl, and none of them to Zr or Hf), ωB97M-V is off by a mean of 18 kJ/mol (4.8%), and passes the marks that were set beforehand."}, {"for": ["SF6"], "about": "Single points, in Gaussian bases, on PBE0-D3(BJ) structures, with shared vibrational and spin–orbit terms. CCSD(T) is in a triple-zeta basis, with MP2's correction to quadruple zeta. A member may never have been made. The check that follows covers only the members that are marked as within it. On 36 measured main-group bond enthalpies (nearly all to H, halogens or alkyls, and none of them to Ga or In), ωB97M-V is off by a mean of 10 kJ/mol (3.1%), and passes the marks that were set beforehand."}], "members": [{"member": "MoF6", "note": "It's within the check. ωB97M-V is 12% from this reaction's measured enthalpy, which is 396 kJ/mol by the data of Hildenbrand, Thermochemistry of Gaseous Compounds of Metals, SRI report AD-A065763; McBride, Zehe and Gordon, NASA/TP-2002-211556, Table B1; Standard Thermodynamic Properties of Chemical Substances, CRC Handbook (2000). Either may be at fault.", "ωB97M-V": 346.9, "PBE0-D3(BJ)": 352.1, "r²SCAN-D4": 406.8, "ωB97M(2)": 365.6, "CCSD(T)": 351.7}, {"member": "WF6", "note": "It's within the check. ωB97M-V is 6% from this reaction's measured enthalpy, which is 508 kJ/mol by the data of Hildenbrand, J. Chem. Phys. 62, 3074 (1975), abstract; McBride, Zehe and Gordon, NASA/TP-2002-211556, Table B1; Standard Thermodynamic Properties of Chemical Substances, CRC Handbook (2000). Either may be at fault.", "ωB97M-V": 477.9, "PBE0-D3(BJ)": 481.4, "r²SCAN-D4": 525.3, "ωB97M(2)": 490.4, "CCSD(T)": 492.6}, {"member": "ReF6", "note": "It's within the check. ReF6 has a degenerate ground state, whose spin–orbit lowering (about 17 kJ/mol to first order) is treated only roughly, and may be missed in part or wholly. Every method shares that error.", "ωB97M-V": 367.3, "PBE0-D3(BJ)": 375.4, "r²SCAN-D4": 427.9, "ωB97M(2)": 384.2, "CCSD(T)": 372.5}, {"member": "RuF6", "ωB97M-V": 152.1, "PBE0-D3(BJ)": 168.0, "r²SCAN-D4": 237.0, "ωB97M(2)": 190.3, "CCSD(T)": 153.3}, {"member": "IrF6", "ωB97M-V": 284.7, "PBE0-D3(BJ)": 306.8, "r²SCAN-D4": 362.8, "ωB97M(2)": 296.6, "CCSD(T)": 293.0}, {"member": "PtF6", "note": "PtF6 has a degenerate ground state, whose spin–orbit lowering (about 36 kJ/mol to first order) is treated only roughly, and may be missed in part or wholly. Every method shares that error. The DFT code warned of PtF6 in CCSD(T) (reference not lowest), so that method's value is less sure.", "ωB97M-V": 183.4, "PBE0-D3(BJ)": 210.2, "r²SCAN-D4": 271.7, "ωB97M(2)": 201.2, "CCSD(T)": 183.8}, {"member": "SF6", "ωB97M-V": 427.4, "PBE0-D3(BJ)": 407.3, "r²SCAN-D4": 407.2, "ωB97M(2)": 427.7, "CCSD(T)": 436.9}], "agreement": {"margin": 4.0, "all methods": {"on_each_member's_sign": {"agree": 7, "disagree": 0}, "on_each_pair's_order": {"agree": 19, "disagree": 1, "too_close_to_tell": 1}}, "PBE0-D3(BJ) against ωB97M-V": {"on_each_member's_sign": {"agree": 7, "disagree": 0}, "on_each_pair's_order": {"agree": 21, "disagree": 0}, "mean_difference": 8.79, "mean_absolute_difference_as_percent_of_the_mean_size": 4.5, "mean_absolute_difference_in_changes_between_members_as_percent_of_their_mean_size": 12.2}, "r²SCAN-D4 against ωB97M-V": {"on_each_member's_sign": {"agree": 7, "disagree": 0}, "on_each_pair's_order": {"agree": 19, "disagree": 1, "too_close_to_tell": 1}, "mean_difference": 57.0, "mean_absolute_difference_as_percent_of_the_mean_size": 19.6, "mean_absolute_difference_in_changes_between_members_as_percent_of_their_mean_size": 27.0}, "ωB97M(2) against ωB97M-V": {"on_each_member's_sign": {"agree": 7, "disagree": 0}, "on_each_pair's_order": {"agree": 21, "disagree": 0}, "mean_difference": 16.6, "mean_absolute_difference_as_percent_of_the_mean_size": 5.2, "mean_absolute_difference_in_changes_between_members_as_percent_of_their_mean_size": 8.6}, "CCSD(T) against ωB97M-V": {"on_each_member's_sign": {"agree": 7, "disagree": 0}, "on_each_pair's_order": {"agree": 21, "disagree": 0}, "mean_difference": 6.3, "mean_absolute_difference_as_percent_of_the_mean_size": 2.0, "mean_absolute_difference_in_changes_between_members_as_percent_of_their_mean_size": 4.1}}}, {"quantity": "the length of the bond that breaks, in Å", "methods_and_checks": ["Relaxed in PBE0-D3(BJ), in the DFT code. On 33 measured gas-phase bond lengths, PBE0-D3(BJ) is off by a mean of 0.009 Å (0.5%), and passes the marks that were set beforehand."], "members": [{"member": "MoF6", "PBE0-D3(BJ)": 1.817}, {"member": "WF6", "PBE0-D3(BJ)": 1.831}, {"member": "ReF6", "PBE0-D3(BJ)": 1.828}, {"member": "RuF6", "PBE0-D3(BJ)": 1.808}, {"member": "IrF6", "PBE0-D3(BJ)": 1.831}, {"member": "PtF6", "PBE0-D3(BJ)": 1.853}, {"member": "SF6", "PBE0-D3(BJ)": 1.566}]}]}